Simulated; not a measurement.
{"formula": "ZrTi2Rh", "space_group": "Immm", "property": "relaxed structure and formation energy", "method": {"name": "r²SCAN", "program": "dft", "known_error": "On alloys and other crystals with few anions or none in our tests, it missed measured formation enthalpies by 0.05 eV per atom and volumes by 1.5% on average. Its competing phases and elements may have used any of our builds. Put on one zero, their energies agreed within 0.13 meV per atom in nine of ten, but about one magnetic run in fifty ended in another state."}, "notes": ["A learned potential took the relaxation's first steps, and DFT finished it. No distortion of lower symmetry was looked for, except any that an order of spins or orbitals brings, so the crystal may be unstable against one.", "The hull is built from a list of measured and predicted phases of these elements, in the same method. Most of those were relaxed by a learned potential and then loosely by DFT, which in a few left the potential's cell as it was.", "In our tests the cohesive energies of 22 transition metals missed by 0.4 eV per atom on average, and a compound carries its elements' errors in proportion.", "The states at the Fermi level are averaged over about 0.1 eV.", "The formation energy is relative to ω-Zr (lower in r²SCAN than its usual form), ω-Ti (lower in r²SCAN than its usual form) and fcc Rh.", "Our list of phases has no other structure of this formula, so none was compared.", "r²SCAN can give a metal moments that are too large, or that the real one lacks, and can choose the wrong order."], "caution": "Some of these results are doubtful; see the notes after them.", "structure": {"cell": {"a": 3.265, "b": 4.453, "c": 9.527}, "sites": [["Zr", "2a", 0, 0, 0], ["Ti", "4j", 0.5, 0, 0.2664], ["Rh", "2c", 0.5, 0.5, 0]], "relaxed_in": "r²SCAN", "before_relaxation": {"source": "a calculated one from the Alexandria database", "space_group": "Immm", "cell": {"a": 3.209, "b": 4.593, "c": 9.436}, "sites": [["Zr", "2a", 0, 0, 0], ["Ti", "4j", 0.5, 0, 0.2659], ["Rh", "2c", 0.5, 0.5, 0]]}}, "values": {"formation_energy_eV_per_atom": -0.435, "energy_above_hull_meV_per_atom": 83, "cohesive_energy_eV_per_atom": 5.56, "band_gap_eV": 0.0, "states_at_fermi_level_per_eV_per_atom": 0.81, "unenhanced_sommerfeld_coefficient_mJ_per_K2_per_mol_of_atoms": 1.91, "density_g_per_cm3": 6.95, "volume_Å3_per_atom": 17.32, "magnetic_order": "antiferromagnetic", "kind_of_order_is_decided_in_this_method": false, "net_moment_μB_per_formula_unit": 0.0, "dimensions_of_bonding": 3, "is_polar": false, "nearest_neighbours_Å": {"Ti–Rh": 2.76, "Zr–Rh": 2.76}, "neighbours": {"Zr": "4 Rh at 2.76 Å, 8 Ti (4 at 3.02 and 4 at 3.15 Å) and 2 Zr at 3.26 Å", "Ti": "2 Rh at 2.76 Å, 6 Ti (4 at 2.78 and 2 at 3.26 Å) and 4 Zr (2 at 3.02 and 2 at 3.15 Å)", "Rh": "4 Ti at 2.76 Å and 4 Zr at 2.76 Å"}, "shortest_distances_of_other_pairs_Å": {"Rh–Rh": 3.26}, "lowest_mixture_of_other_formulas": [{"formula": "Zr2Ti3Rh", "space_group": "R-3m", "share_of_atoms": 0.5, "formation_energy_eV_per_atom": -0.369, "structure_is_by_analogy": true}, {"formula": "Ti2Rh", "space_group": "I4/mmm", "share_of_atoms": 0.25, "formation_energy_eV_per_atom": -0.667, "structure_is_from": "the Materials Project"}, {"formula": "ZrTiRh", "space_group": "Imma", "share_of_atoms": 0.25, "formation_energy_eV_per_atom": -0.668, "structure_is_from": "Alexandria"}], "energy_above_that_mixture_meV_per_atom": 83}, "notes_on_the_results": {"notes": ["The magnetic order is undecided, since the lowest states are too close to rank with confidence."]}, "run_times": {"relaxation_and_ground_state": ["The learned potential PET-MAD, first guess at the structure, which DFT may not use (4 atoms): 13 s on 4 vCPUs (AMD EPYC).", "r²SCAN single point, 10 runs: from 7 s (4 atoms, 480 k-points, light settings) to 29 s (8 atoms, 256 k-points, spin-polarised, light settings) on 4 vCPUs, summing to 3.0 min.", "r²SCAN single point, 4 runs (8 atoms, spin-polarised): from 9 s (288 k-points, light settings) to 46 s (1,600 k-points) on 16 vCPUs (AMD EPYC), summing to 2.0 min.", "r²SCAN relaxation, 7 runs (spin-polarised): from 17 s (4 atoms, 540 k-points, 11 steps) to 68 s (8 atoms, 1,600 k-points, 5 steps) on 16 vCPUs, summing to 4.0 min.", "r²SCAN single point, 2 runs (spin-polarised, light settings): 41 s (8 atoms, 240 k-points) and 65 s (4 atoms, 480 k-points) on 4 vCPUs.", "r²SCAN single point (8 atoms, 288 k-points, spin-polarised, light settings): 36 s on 16 vCPUs (AMD EPYC).", "r²SCAN single point with band energies (8 atoms, 1,600 k-points, bands at 294 k-points, spin-polarised): 42 s on 16 vCPUs (AMD EPYC).", "Together these used 2.3 vCPU-hours."]}}